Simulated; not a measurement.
{"formula": "Sn2GeSe3", "space_group": "Immm", "property": "plasma frequency and Fermi velocity", "method": {"name": "r²SCAN+rVV10", "program": "The DFT code and BoltzTraP2 26.3.1", "known_error": "In our tests on 28 metals, its plasma frequencies missed the measured ones by 13% in the median and were mostly too high, most of all in the magnets Fe and FeSn, at 1.7 and 2.6 times the measured."}, "notes": ["The remaining notes are on the crystal's structure and ground state.", "The ground state's two gaps alone don't show whether spin–orbit coupling has inverted the bands."], "caution": "Some of these results are doubtful; see the notes after them.", "values": {"plasma_frequency_eV": null, "rms_fermi_velocity_1e5_m_per_s": null, "resistivity_times_mean_free_path_1e-16_ohm_m2": null}, "structure": {"cell": {"a": 4.129, "b": 5.872, "c": 12.451}, "sites": [["Sn", "4i", 0, 0, 0.332], ["Ge", "2a", 0, 0, 0], ["Se", "2d", 0.5, 0, 0.5], ["Se", "4j", 0.5, 0, 0.1558]], "relaxed_in": "r²SCAN+rVV10", "starting_structure": "a calculated one from the Alexandria database"}, "ground_state": {"method": "r²SCAN+rVV10", "program": "dft", "energy_above_hull_meV_per_atom": 67, "magnetic_order": "none"}, "notes_on_the_results": {"notes": ["The sums over the Fermi surface are at 300 K, without spin–orbit coupling. The plasma frequency is Drude's, unscreened. All electrons are taken to have one mean free path λ, which isn't calculated. Correlations that make electrons heavier are left out. The figures below failed a check, so they are only a guide, and aren't given as values.", "The plasma frequency is 0.64 eV along c, 0.62 along b and 0.55 along a, with a root mean square of 0.61. The root-mean-square velocity is 5.21 × 10⁵ m/s. On their own k-mesh, these sums have 0.013 states per eV and atom at the Fermi level.", "The resistivity times λ is 667 × 10⁻¹⁶ Ω m² along c, 711 along b and 934 along a, with a harmonic mean of 755.", "With under 0.02 states per eV and atom at the Fermi level the sums are unsure, since the k-meshes may miss or misjudge such small pockets of carriers.", "These figures aren't settled: between the two densest k-meshes that were used, the lowest, the middle and the highest plasma frequency differ by 0.06, 0.07 and 0.07 eV, and their root mean square by 11%.", "These figures fail our check of the slopes at some points, where the interpolated ones are about 8% too shallow.", "The remaining notes are on the crystal's structure and ground state.", "The ground state's bands, in r²SCAN+rVV10, touch or overlap only slightly, and that functional can close a real gap."]}, "run_times": {"this_property": ["r²SCAN+rVV10 single point with band energies (6 atoms, 144 k-points, bands at 93 k-points): 14 s on 4 vCPUs (AMD EPYC).", "r²SCAN+rVV10 single point with band energies, 15 runs (6 atoms, 144 k-points): from 7 s (bands at 320 k-points) to 76 s (bands at 2,585 k-points) on 16 vCPUs (AMD EPYC), summing to 6.0 min.", "BoltzTraP2, band interpolation and Boltzmann transport, 4 runs (6 atoms, 2 bands): from 4 s (93 irreducible k-points) to 16 s (1,634 irreducible k-points) on 4 vCPUs (AMD EPYC), summing to 29 s.", "BoltzTraP2, band interpolation and Boltzmann transport, 2 runs (6 atoms, 2 bands): 59 s (4,232 irreducible k-points) and 11 min (12,926 irreducible k-points) on 32 vCPUs (Intel Xeon).", "Together these used 8.3 vCPU-hours."]}}